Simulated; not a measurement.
{"formula": "InMo4Se8", "space_group": "F-43m", "property": "relaxed structure and formation energy", "method": {"name": "r²SCAN", "program": "dft", "known_error": "On compounds other than oxides and halides in our tests, it missed measured formation enthalpies by 0.06 eV per atom and volumes by 1.6% on average. Its competing phases and elements may have used any of our builds. Put on one zero, their energies agreed within 0.13 meV per atom in nine of ten, but about one magnetic run in fifty ended in another state."}, "notes": ["A learned potential took the relaxation's first steps, and DFT finished it. No distortion of lower symmetry was looked for, except any that an order of spins or orbitals brings, so the crystal may be unstable against one.", "The hull is built from a list of measured and predicted phases of these elements, in the same method. Most of those were relaxed by a learned potential and then loosely by DFT, which in a few left the potential's cell as it was.", "In our tests the cohesive energies of 22 transition metals missed by 0.4 eV per atom on average, and a compound carries its elements' errors in proportion.", "A label such as Se1 counts that element's sites, in the structure's order.", "The formation energy is relative to tetragonal In, bcc Mo and trigonal Se.", "Our list of phases has no other structure of this formula, so none was compared.", "r²SCAN can choose the wrong magnetic order, or give one to a crystal that really has none."], "caution": "Some of these results are doubtful; see the notes after them.", "values": {"formation_energy_eV_per_atom": -0.674, "energy_above_hull_meV_per_atom": 36, "cohesive_energy_eV_per_atom": 4.15, "band_gap_eV": 0.36, "gap_is_direct": true, "least_direct_gap_eV": 0.36, "density_g_per_cm3": 6.69, "volume_Å3_per_atom": 21.59, "magnetic_order": "ferromagnetic", "kind_of_order_is_decided_in_this_method": false, "net_moment_μB_per_formula_unit": 1.0, "dimensions_of_bonding": 3, "is_polar": false, "nearest_neighbours_Å": {"Mo–Se": 2.47, "In–Se": 2.54}, "neighbours": {"In": "4 Se at 2.54 Å [InSe₄ tetrahedron]", "Mo": "6 Se (3 at 2.47 and 3 at 2.77 Å) and 3 Mo at 2.91 Å [MoSe₆ octahedron, uneven bonds, angles 71 to 105°]", "Se1": "1 In at 2.54 Å and 3 Mo at 2.77 Å", "Se2": "3 Mo at 2.47 Å"}, "lowest_mixture_of_other_formulas": [{"formula": "MoSe2", "space_group": "R3m", "share_of_atoms": 0.75, "formation_energy_eV_per_atom": -0.749, "structure_is_from": "the Materials Project"}, {"formula": "InMo3Se3", "space_group": "P6_3/m", "share_of_atoms": 0.135, "formation_energy_eV_per_atom": -0.52, "structure_is_from": "the Materials Project"}, {"formula": "InSe", "space_group": "P6_3/mmc", "share_of_atoms": 0.115, "formation_energy_eV_per_atom": -0.682, "structure_is_from": "the Materials Project"}], "energy_above_that_mixture_meV_per_atom": 36}, "structure": {"cell": {"a": 10.394}, "sites": [["In", "4a", 0, 0, 0], ["Mo", "16e", 0.4011, 0.4011, 0.4011], ["Se", "16e", 0.1411, 0.1411, 0.1411], ["Se", "16e", 0.6335, 0.6335, 0.6335]], "relaxed_in": "r²SCAN", "before_relaxation": {"source": "a guess, made by putting other elements into another crystal's structure, and relaxing or resizing it with learned potentials", "space_group": "F-43m", "cell": {"a": 10.384}, "sites": [["In", "4a", 0, 0, 0], ["Mo", "16e", 0.4009, 0.4009, 0.4009], ["Se", "16e", 0.1412, 0.1412, 0.1412], ["Se", "16e", 0.6336, 0.6336, 0.6336]]}}, "notes_on_the_results": {"notes": ["Through its 4 Se, In shares corners with 12 Mo. Through its 6 Se, Mo shares edges with 6 Mo, and corners with 3 In.", "The relaxed crystal is itself among the listed phases, one built by analogy.", "The magnetic order is undecided, since the lowest states are too close to rank with confidence.", "A distortion to a lower symmetry strains the crystal by up to 1.0% and shifts atoms by up to 0.05 Å, which is averaged out in the structure that is given. Before that averaging, half of Mo has 6 Se at 2.47 to 2.80 Å and half has 6 Se (2 at 2.46, 1 at 2.47 and 3 at 2.76 Å).", "The band gap is direct, at X. Both edges of the gap belong to the minority spin. The conduction bands are as low at W, to within 0.01 eV.", "In r²SCAN, a gap as narrow as this crystal's is often half the real one, or less."]}, "run_times": {"relaxation_and_ground_state": ["The learned potential PET-MAD, first guess at the structure, which DFT may not use (13 atoms): 13 s on 4 vCPUs (AMD EPYC).", "r²SCAN single point, 22 runs: from 15 s (13 atoms, 5×5×5 k-mesh, light settings) to 86 s (13 atoms, 5×5×5 k-mesh, spin-polarised, light settings) on 4 vCPUs (Intel Xeon), summing to 15 min.", "r²SCAN single point, 8 runs (spin-polarised): from 11 s (26 atoms, 32 k-points, light settings) to 53 s (26 atoms, 216 k-points) on 16 vCPUs, summing to 3.1 min.", "r²SCAN relaxation, 4 runs (spin-polarised): from 17 s (13 atoms, 5×5×5 k-mesh, 2 steps) to 81 s (26 atoms, 72 k-points, 8 steps) on 16 vCPUs (Intel Xeon), summing to 3.2 min.", "r²SCAN single point (26 atoms, 32 k-points, spin-polarised, light settings): 61 s on 16 vCPUs (Intel Xeon).", "r²SCAN single point with band energies, 3 runs (13 atoms, 5×5×5 k-mesh, spin-polarised): from 20 s (bands at 15 k-points) to 38 s (bands at 98 k-points) on 16 vCPUs (Intel Xeon), summing to 79 s.", "Together these used 3.3 vCPU-hours."]}}